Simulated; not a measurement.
{"material": "amorphous Ge₂₂As₁₁Si₇Se₆₀", "family": "infrared chalcogenide glasses", "design": {"base": "Se", "second": "Ge", "second_percent": 22, "third": "As", "third_percent": 11, "fourth": "Si", "fourth_percent": 7}, "nominal_atomic_percent": {"As": 11.0, "Ge": 22.0, "Se": 60.0, "Si": 7.0}, "method": "One cell of this glass, which learned potentials quenched from the melt and DFT then relaxed. One cell's values scatter about the glass's. The melts were cooled under a load, which was chosen to bring six trial glasses near their measured densities. So fast a quench leaves more disorder than a real glass has, and the composition may really crystallise or unmix. VASP then calculated the cells in r²SCAN+rVV10 at one k-point, without spin. A cell counts as relaxed if no force is over 0.15 eV/Å. A learned potential proposes how the ions follow a strain or a field, and directions in which it slides are pinned. That can leave one cell's modulus a fifth too high. The moduli are Voigt's averages, an upper bound. Neighbours are counted within 0.4 Å of the sum of their covalent radii but not across four-membered rings, and their means are over the atoms. The mean bond length averages each kind of bond's median. The formation energy is from the elements' crystals and molecules, whose runs had their own cutoff and k-meshes, with no correction. The electrons' responses are plain r²SCAN's. The spectrum is of independent electrons on a finer mesh, with the empty bands raised by HSE06's shift. Tauc's line is fitted where α is 100,000 to 400,000 per cm. The index is at 1550 nm, from that spectrum alone. The index leaves out the defects' absorption, below the Tauc gap or under 0.25 eV in r²SCAN. A nearly gapless cell's index can be a fifth from the others'.", "check_against_measurements": {"summary": "Against measurements on chalcogenide films and glasses, this method's mean error, and its root-mean-square error in a change, were: density 3% low and 4% (32 cases, and 1 with no value); Young's modulus 14% low and 20% (32 cases); index 7% high and 11% (18 cases); dielectric constant κ 4% high and 24% (8 cases, and 2 with no value); Tauc gap 22% low and 29% (27 cases). Over amorphous materials of all sorts, they were 1% high and 2% for 50 bond lengths, and 1% high and 13% for 53 coordination numbers. Between like materials the Tauc gap did no better than predicting no change. There were too few cases to judge dielectric constant κ. No formation energy or thermal conductivity was compared.", "properties": {"density": {"bar": "met", "least_change_taken_as_resolved": "10%"}, "Young's modulus": {"bar": "missed, with an error in a change of 20%, against a bar of 13% and 44% for predicting no change", "least_change_taken_as_resolved": "22%"}, "refractive index": {"bar": "missed, with an error in a change of 11%, against a bar of 3.5% and 22% for predicting no change", "least_change_taken_as_resolved": "13%"}, "mean bond length": {"bar": "missed, with an error in a change of 2.7% among films, against a bar of 2% and 22% for predicting no change", "least_change_taken_as_resolved": "4%"}, "mean coordination number": {"bar": "missed, with an error in a change of 13% (15% among films), against a bar of 10% and 69% for predicting no change", "least_change_taken_as_resolved": "17%"}}, "failed": {"Tauc gap, between like materials": "an error in a change of 29%, against a bar of 9% and 24% for predicting no change"}}, "atoms_in_the_cell": {"As": 10, "Ge": 22, "Se": 59, "Si": 7}, "density_g_per_cm3": 4.179, "youngs_modulus_gpa": 16.163, "mean_coordination": 2.653, "mean_bond_length_angstrom": 2.385, "formation_energy_ev_per_atom": -0.194, "static_dielectric_constant": 10.307, "refractive_index": 2.63, "tauc_gap_ev": 1.595, "bulk_modulus_gpa": 13.851, "shear_modulus_gpa": 6.19, "electronic_dielectric_constant": 6.564, "hse06_gap_between_levels_at_gamma_ev": 1.384, "failures": [], "structure_from_the_learned_potential": {"cubic_cell_side_angstrom": 14.077, "positions_angstrom": {"As": [[3.973, 11.83, 11.006], [2.398, 2.318, 11.136], [9.041, 13.548, 9.739], [4.613, 2.929, 1.372], [7.777, 5.988, 8.749], [11.541, 9.009, 11.059], [3.988, 8.601, 4.739], [5.686, 10.037, 5.886], [0.632, 13.037, 11.622], [2.855, 1.302, 2.061]], "Ge": [[2.735, 6.626, 10.241], [0.17, 4.162, 9.277], [10.98, 0.922, 2.649], [1.987, 9.986, 5.014], [0.366, 10.324, 9.199], [13.618, 5.747, 2.768], [12.458, 2.716, 3.694], [7.132, 12.865, 12.224], [4.184, 9.385, 10.686], [10.174, 7.649, 0.941], [9.163, 10.036, 4.18], [10.933, 6.131, 8.856], [7.659, 1.987, 13.891], [3.268, 5.904, 2.126], [6.743, 7.046, 1.641], [10.192, 10.754, 1.323], [10.734, 13.713, 13.231], [10.62, 10.241, 7.672], [8.777, 4.739, 13.917], [11.265, 12.97, 5.404], [3.745, 3.756, 8.383], [0.896, 9.522, 11.616]], "Se": [[8.386, 13.646, 0.056], [11.837, 11.77, 13.713], [8.701, 0.381, 3.307], [9.014, 9.2, 13.737], [13.804, 3.384, 1.641], [10.939, 5.713, 13.859], [10.947, 1.152, 6.212], [9.469, 6.181, 7.031], [7.348, 8.561, 5.037], [8.815, 11.437, 11.142], [1.684, 4.55, 7.492], [6.009, 9.289, 1.344], [1.944, 4.981, 3.962], [9.236, 11.879, 6.015], [11.118, 8.807, 5.438], [11.368, 1.539, 0.381], [4.975, 4.012, 6.361], [8.259, 3.318, 1.679], [8.827, 6.765, 2.722], [3.134, 4.502, 0.235], [13.008, 11.891, 6.613], [12.066, 4.093, 8.396], [5.33, 1.671, 13.534], [12.355, 11.148, 10.349], [5.385, 5.827, 3.17], [1.494, 12.532, 9.442], [13.179, 8.434, 12.728], [4.235, 0.727, 3.952], [11.953, 4.906, 4.377], [9.334, 6.139, 10.608], [2.348, 8.031, 1.65], [10.847, 0.416, 10.959], [5.628, 11.655, 9.069], [8.717, 3.161, 12.157], [2.879, 8.007, 12.26], [5.313, 11.773, 13.091], [3.675, 1.549, 9.185], [0.553, 8.624, 6.358], [12.091, 12.972, 3.171], [6.858, 6.091, 13.548], [0.206, 10.445, 3.428], [2.626, 12.133, 5.887], [4.526, 5.082, 10.238], [7.112, 0.728, 6.697], [7.054, 0.546, 10.65], [11.865, 8.903, 1.893], [3.27, 11.513, 2.135], [1.663, 11.33, 13.022], [12.334, 8.031, 8.939], [6.376, 8.628, 11.187], [8.356, 9.127, 8.293], [8.35, 3.613, 5.152], [0.28, 1.798, 4.819], [2.439, 0.37, 12.488], [0.156, 2.052, 10.326], [7.669, 3.511, 8.945], [3.261, 8.39, 8.702], [6.139, 11.929, 4.438], [0.601, 5.824, 10.894]], "Si": [[7.221, 10.226, 9.82], [13.11, 9.952, 5.323], [4.062, 9.355, 2.519], [3.992, 12.527, 4.093], [1.407, 2.849, 3.147], [8.812, 1.404, 5.332], [6.961, 3.023, 6.878]]}}, "structure_relaxed_by_dft": {"cubic_cell_side_angstrom": 14.199, "positions_angstrom": {"As": [[3.96, 11.823, 11.374], [2.547, 2.321, 11.181], [9.956, 13.41, 9.727], [4.656, 2.875, 1.305], [7.793, 6.192, 8.627], [11.737, 8.979, 11.5], [4.008, 8.681, 4.793], [5.76, 10.144, 5.881], [0.618, 13.142, 11.979], [2.822, 1.293, 1.915]], "Ge": [[2.808, 6.697, 10.351], [0.2, 4.245, 9.405], [11.072, 0.844, 2.641], [1.989, 10.046, 5.144], [0.242, 10.518, 9.441], [13.686, 5.737, 2.932], [12.503, 2.63, 3.706], [6.956, 13.225, 11.565], [4.298, 9.436, 10.805], [10.085, 7.689, 0.96], [9.37, 10.216, 4.348], [11.014, 6.245, 9.018], [7.817, 1.877, 13.925], [3.245, 5.892, 2.09], [6.702, 7.004, 1.566], [9.974, 10.824, 1.388], [10.806, 13.745, 13.441], [10.538, 10.527, 7.932], [8.782, 4.734, 13.884], [11.297, 13.181, 5.558], [3.776, 3.813, 8.391], [0.998, 9.504, 11.788]], "Se": [[8.427, 13.743, 13.976], [11.791, 11.768, 14.13], [8.768, 0.47, 3.249], [8.93, 9.213, 13.858], [13.809, 3.473, 1.653], [10.91, 5.816, 13.907], [10.943, 1.294, 6.204], [9.67, 6.297, 7.087], [7.41, 8.709, 4.917], [8.856, 11.51, 11.348], [1.668, 4.588, 7.562], [5.917, 9.245, 1.282], [1.972, 4.894, 3.948], [9.267, 12.103, 6.207], [11.254, 9.021, 5.847], [11.6, 1.437, 0.436], [4.925, 4.128, 6.321], [8.32, 3.324, 1.55], [8.757, 6.664, 2.68], [3.166, 4.499, 0.182], [13.094, 12.203, 6.817], [12.174, 4.195, 8.604], [5.434, 1.537, 13.676], [12.52, 11.154, 10.877], [5.354, 5.803, 3.129], [1.262, 12.753, 9.72], [13.499, 8.406, 13.073], [4.133, 0.671, 3.849], [12.054, 4.795, 4.515], [9.229, 6.321, 10.595], [2.255, 8.019, 1.729], [11.53, 0.286, 11.34], [5.776, 11.924, 9.369], [8.803, 3.106, 12.154], [3.067, 7.988, 12.405], [5.508, 11.819, 13.145], [3.781, 1.586, 9.167], [0.572, 8.877, 6.674], [12.063, 12.993, 3.302], [6.827, 6.076, 13.58], [0.138, 10.46, 3.634], [2.719, 12.196, 5.935], [4.572, 5.116, 10.25], [7.004, 0.903, 6.458], [8.326, 0.727, 9.723], [11.637, 8.985, 2.105], [3.21, 11.494, 2.164], [1.846, 11.349, 13.176], [12.404, 8.138, 9.262], [6.498, 8.668, 11.177], [8.317, 9.36, 8.216], [8.416, 3.785, 5.12], [0.289, 1.663, 4.686], [2.543, 0.402, 12.573], [0.278, 2.119, 10.434], [7.637, 3.724, 8.864], [3.267, 8.472, 8.821], [6.151, 12.032, 4.367], [0.668, 5.921, 10.996]], "Si": [[7.375, 10.391, 9.956], [13.221, 10.183, 5.626], [4.017, 9.344, 2.541], [3.986, 12.574, 4.064], [1.355, 2.822, 3.047], [8.815, 1.548, 5.248], [6.95, 3.178, 6.785]]}}, "run_times": ["melt and quench on a learned NEP in LAMMPS, and an anneal on PET-MAD-S 1.6, 6 runs (98 to 102 atoms): 1,086 to 1,148 s each on 4 vCPUs (AMD EPYC).", "r²SCAN+rVV10 relaxation in VASP, 6 runs (98 to 102 atoms): 274 to 1,405 s each on 16 vCPUs (AMD EPYC, Intel Xeon).", "r²SCAN response to a field in VASP, 4 runs (98 to 102 atoms): 2,066 to 3,154 s each on 16 vCPUs (AMD EPYC).", "r²SCAN+rVV10 force constants in VASP, 4 runs (98 to 102 atoms): 521 to 722 s each on 16 vCPUs (AMD EPYC).", "r²SCAN+rVV10 elastic constants in VASP, 6 runs (98 to 102 atoms): 720 to 1,209 s each on 16 vCPUs (AMD EPYC, Intel Xeon).", "HSE06 levels in VASP, 4 runs (98 to 102 atoms): 195 to 225 s each on 16 vCPUs (AMD EPYC).", "r²SCAN optical spectrum in VASP, 4 runs (98 to 102 atoms): 500 to 661 s each on 16 vCPUs (AMD EPYC)."]}